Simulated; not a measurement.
{"title": "Electromigration: the electrons' wind on Ni as it jumps into a vacancy of NiAl", "method": "Plane-wave PAW DFT, at 570 eV with a Fermi–Dirac smearing of 0.1 eV and no spin–orbit coupling, in a cell of 108 sites at the cold lattice. r²SCAN relaxed this named jump's ends, from shaken starts, and its path, by a nudged elastic band of five images that also tried three routes to the side, and searched its start and top for lower electronic states. Other routes through the crystal weren't searched here. On a spline through that band, and with no further relaxation, 11 images (half of them by symmetry) gave self-consistent Hamiltonians on 4×4×4 k-points, which the program projected on s, p and d orbitals on 2×2×2. The highest energy is that of a parabola through the top three. The wind is from our own script, and not from that program. It sets each Hamiltonian into the infinite crystal, solves for the scattered waves at the Fermi level (broadened by 0.06 eV) to all orders, fills them as a current would with one relaxation time for all, and sums their work on the atom and its yielding neighbours. Between images it interpolates the Hamiltonians by a cubic, and takes more points of that wherever the force peaks. PBEsol, RPBE and LAK take the same path, scaled to each one's own volume of the crystal, and start from the same spin state. This is a jump in the bulk, whereas atoms in a thin line mostly move along its boundaries and faces. LAK's energies aren't given.", "our tests": "From cells of 64 sites to ones of 108 or 125, r²SCAN's K changed by 1 to 11% for the own atoms of Al, Cu and Mo, by 9 µΩ·cm (over half of a value near zero) for Rh's, and by 40% for Ni in NiAl. From about 100 sites to twice as many, it changed by 7% for that jump and by 4% for one of Al in CuAl2. Twice as many images changed it by 2% or less for Mn in Cu and Nb in Al3Nb, by 3 and 12 µΩ·cm (17% and nearly all, of values near zero) for Ir in IrAl and Rh in RhSi, and by 6 to 48% for Co in Cu, Rh, Ir, W and Co2Si, whose electronic state seems to switch on the way. A band of 11 images changed it by at most 5% in five crooked jumps, and twice the broadening raised Mo's by 11%. On unrelaxed jumps in PBEsol, a rough second route through the program's own linear response gave the force at the top within about 15% in Cu and Al and 35% in Mo. The single relaxation time is untested, and matters most where electrons and holes nearly cancel.", "lab check": "This method missed its lab check. Against 14 firmly measured effective charges times resistivities, nearly all in noble or simple metals, the main method had the wrong sign in 1 (sodium, whose cold cell distorted), and erred by a factor of 1.7 on average, with a wrong sign counted as tenfold. Against 14 less certain ones it had the wrong sign in 4, and the factor was 3.3. In transition metals its sign was wrong in 3 of 4. Most measurements include the direct force, and laboratories differ severalfold. We found none for Ru, Mo, Rh, Ir, W or a compound.", "host": {"formula": "NiAl", "structure": "CsCl type", "space group": "Pm-3m (221)", "a, b and c in r²SCAN, Å": [2.864, 2.864, 2.864]}, "jump": {"sites": "from the Ni site to another", "length, Å": 2.86, "in units of a, b and c": [1.0, 0.0, 0.0], "its path, in r²SCAN": "With its copies this jump leads through the whole crystal."}, "result": {"about": "K is the current's work over the whole jump, divided by the jump's length, the charge e and the current density. It's negative where the atom is pushed along the electrons' flow, towards the anode, and K over the metal's resistivity is the wind's part of this jump's effective charge Z*. The field's direct force isn't in it. An element's measured Z* combines all the jumps that carry it through the crystal, and a solute's also has the flow of vacancies around it.", "the wind's coefficient K, in µΩ·cm, for a current along the jump": {"r²SCAN": -150, "PBEsol": -147, "RPBE": -150, "LAK": -153}, "K with the Fermi level 0.05 eV lower and higher, in r²SCAN": [-151, -150], "direction": "As calculated, with the current along the jump, the wind pushes it along the electrons' flow in each method, and their range is 4% of their mean. K's real sign may be the opposite, since this method often had the wrong sign against the few, uncertain measurements in transition metals.", "the size of its mean force at 10 MA/cm², in r²SCAN, eV/µm": 0.15, "the highest energy over the start, with no current, eV": {"r²SCAN": 2.82, "PBEsol": 2.67, "RPBE": 2.42}, "rates": {"about": "The common logarithm of (kT/h) exp(−E/kT), per second, for this jump once the vacancy is there, with the highest energy as E. The prefactor is assumed, so it may be a power of ten or two off. In our tests, larger cells changed such barriers by up to 7%, or by up to about 2.5 powers of ten at 105 °C.", "105 °C": {"r²SCAN": -24.7, "PBEsol": -22.7, "RPBE": -19.4}, "400 °C": {"r²SCAN": -8.0, "PBEsol": -6.8, "RPBE": -5.0}}}, "along the path, in r²SCAN": {"the atom's progress along the jump at each image, Å": [-0.04, 0.19, 0.46, 0.76, 1.09, 1.43, 1.77, 2.1, 2.41, 2.67, 2.9], "energy at each image, eV": [0.0, 0.22, 0.8, 1.66, 2.47, 2.82, 2.47, 1.66, 0.8, 0.22, 0.0], "K in each stretch between images, µΩ·cm": [19, 53, -30, -229, -434, -434, -229, -30, 53, 19], "its nearest atoms in r²SCAN, Å": {"at the start": ["4 Al at 2.47", "4 Al at 2.49", "1 Ni at 2.81", "4 Ni at 2.85"], "at the top": ["1 Al at 2.20", "1 Al at 2.24", "1 Al at 2.25", "1 Al at 2.30"]}, "the whole defect's resistivity, µΩ·cm per at.%": {"by our script, with Ziman's formula, along the jump": {"at the start": 4.57, "at the middle image": 15.6}, "at the start, as a mean over directions": {"by that formula": 4.57, "by the program's own solver, in r²SCAN": 4.17}}}, "series": ["The electrons' wind on the host atoms in conductors for wiring"], "structures, in r²SCAN": {"crystal": {"primitive vectors, Å": [[2.864, 0.0, 0.0], [0.0, 2.864, 0.0], [0.0, 0.0, 2.864]], "atoms, Å": ["Ni 0 0 0", "Al 1.432 1.432 1.432"], "supercell, in primitive vectors": [[3, 0, 3], [0, 3, 3], [0, -3, 3]]}, "the jump's two sites, Å": [[0.0, 0.0, 0.0], [2.864, 0.0, 0.0]], "the atom and its nearest at the start, from its first site": ["Ni -0.038 0 0.001", "Al -1.434 -1.438 1.437", "Al -1.434 1.437 1.437", "Al -1.434 1.438 -1.437", "Al -1.434 -1.438 -1.437", "Al 1.462 1.402 1.401", "Al 1.463 -1.402 1.401", "Al 1.463 1.402 -1.402", "Al 1.463 -1.402 -1.401", "Ni -2.846 0 0", "Ni 0.017 0 2.847", "Ni 0.017 -2.847 0", "Ni 0.017 2.847 0", "Ni 0.017 0 -2.847", "Ni -2.862 0 2.866", "Ni -2.862 -2.867 0", "Ni -2.862 0 -2.866", "Ni -2.862 2.867 0"], "the atom and its nearest at the top, from its first site": ["Ni 1.432 -0.105 -0.085", "Al 1.434 -1.651 -1.656", "Al 1.43 -1.568 1.616", "Al 1.433 1.602 -1.555", "Al 1.431 1.531 1.526", "Ni 0.045 -2.872 0.002", "Ni 2.82 -2.872 0.003", "Ni 0.042 0.004 -2.872", "Ni 2.827 0.004 -2.877", "Ni 2.851 0.006 2.901", "Ni 0.008 0.006 2.906", "Ni 0.009 2.908 0.005", "Ni 2.855 2.908 0.005", "Al -1.36 -1.401 -1.401", "Al 4.225 -1.402 -1.402", "Al 4.235 -1.4 1.404", "Al -1.372 -1.4 1.405", "Al -1.373 1.405 -1.399", "Al 4.238 1.406 -1.4", "Al 4.249 1.405 1.403", "Al -1.385 1.405 1.404"]}, "run_times": ["r²SCAN relaxation of the perfect crystal (2 atoms): 6 s on 8 vCPUs (AMD EPYC).", "r²SCAN relaxations and nudged elastic band in the DFT code (107 atoms): 2,987 s on 16 vCPUs (AMD EPYC).", "r²SCAN single points along a jump, with their models in local orbitals, in the DFT code (107 atoms): 973 s on 32 vCPUs (AMD EPYC).", "PBEsol stresses of the perfect crystal, for its volume, in the DFT code (2 atoms): 8 s on 8 vCPUs (AMD EPYC).", "PBEsol single points along a jump, with their models in local orbitals, in the DFT code (107 atoms): 656 s on 32 vCPUs (AMD EPYC).", "RPBE stresses of the perfect crystal, for its volume, in the DFT code (2 atoms): 9 s on 8 vCPUs (AMD EPYC).", "RPBE single points along a jump, with their models in local orbitals, in the DFT code (107 atoms): 762 s on 32 vCPUs (AMD EPYC).", "LAK stresses of the perfect crystal, for its volume, in the DFT code (2 atoms): 10 s on 8 vCPUs (AMD EPYC).", "LAK single points along a jump, with their models in local orbitals, in the DFT code (107 atoms): 716 s on 32 vCPUs (AMD EPYC).", "r²SCAN residual resistivity in the DFT code (107 atoms): 98 s on 16 vCPUs (AMD EPYC)."]}